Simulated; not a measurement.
{"subject": "A step of wet etching: the Ta–O bond of TaO(OH)₂–OTaO(OH)₂, attacked in water by OH⁻, with no further water molecules", "context": "The cluster is a free molecule that stands for one site of Ta₂O₅, with no lattice to hold it. A metal starts with at most four neighbours here, fewer than it has in many solids, and so may react far more easily than its film. Its levels include its uptake of water, which is taken to be fast, so they aren't like for like with a nonmetal's. It can take up only the case's own few waters, which it shares with any second metal, so it may still have too few. The etchant is met in TMAH, KOH and ammonia baths. Clusters and etchants are crossed systematically, so this needn't be a workable etch, and one step's rate isn't a film's etch rate.", "cluster_smiles": "[O]=[Ta]([OH])([OH])[O:2][Ta:1](=[O])([OH])[OH]", "etchant_smiles": "[OH-:3]", "numbered_atoms": "1 is the centre, 2 leaves it, and 3 or an atom like it attacks. Protons on N, O, S and halogens are free to move, so the names are of the starting forms.", "total_charge": -1, "method": {"search": "A learned potential (OrbMol-v2), with a correction for the solvent that we fitted to DFT, searched at random for the complexes, intermediates and saddles, with protons passing directly or by way of the other molecules. It kept only paths on which the named etchant breaks the named bond, though a water may bind the centre too, and which leave the cluster's other bonds whole. So an attack by another of the molecules, on another bond or on a capping group may be faster. It also left out structures with a further bridge to a metal, which can be much lower. Most of that search ran on a quicker network that we taught to copy the potential, which then refined the lowest. A second search tried more of the waters on each metal, and other ways of sharing them and their protons, at the minima and saddles of the likelier paths, and a third did so again at those that then seemed to decide the barrier. DFT converged those that seemed clearly lower, and ωB97M-V chose among them. B3LYP-D4 binds each of a metal's ligands about 10 kJ/mol more weakly than ωB97M-V. That, and its liking for H₃O⁺, were then allowed for in choosing those forms, the paths and the side wells. All structures are closed shells, so no path by way of radicals, or of the solid's own electrons and holes, was searched.", "structures_and_vibrations": "B3LYP-D4 in PySCF, in a C-PCM continuum of water with SMD's radii (but at least 2 Å for metals), then converged the lowest candidates, followed each saddle downhill to both its ends by relaxations in short steps, and gave the vibrations, by differences of its forces. Its basis is def2-SVP on H to F, and def2-TZVP on heavier atoms without the main groups' f functions, with diffuse functions on N, chalcogens and halogens. Every structure, vibration and energy here is from DFT or beyond. ", "energies": "Final energies are single points by PySCF, in the def2-TZVPD basis with density fitting, in SMD's continuum of water at 25 °C, with SMD18's radii for Br and I and at least 2 Å for each metal. Elements past Kr have def2's scalar-relativistic core potentials, and there is no other relativity, no spin–orbit coupling and no counterpoise correction. The second continuum is C-PCM, with 1.2 times the van der Waals radii (1.32 Å for H, and at least 2.4 Å for metals) and no surface tensions. The values in a vacuum are on the same structures. There most ions with two or more negative charges don't bind their last electrons, which only the basis holds in. CCSD(T) is a composite estimate of its basis limit in a vacuum, with ωB97M-V's solvation energy added: Hartree–Fock in quadruple zeta, MP2's correlation extrapolated from triple and quadruple zeta (both by PySCF), and Psi4's DLPNO-CCSD(T) less its local MP2 in triple zeta, with its normal cut-offs, but for a tight one on pairs and looser ones on triples. The bases are jun-cc-pV(n+d)Z for H, B to F and Al to Cl, cc-pwCVnZ for the d block, and aug-cc-pwCVnZ less its highest diffuse shell for the heavier p block, with core potentials from Cu on. The d block's outer cores and the heavier p block's d shells are correlated, and other cores are frozen. On 14 small reactions of ours, the local approximation was 0.014 eV (0.6% of their mean size) from canonical CCSD(T) on average, and at most 0.04 eV (3%), and bound every complex a little too weakly.", "charges_and_bond_orders": "Charges, Wiberg's bond orders (both in intrinsic atomic orbitals) and frontier levels are ωB97M-V's in SMD. Atoms are numbered by their lines in that point's own structure, and angles are in degrees.", "free_energies": "A free energy adds to each method's energy the zero-point and thermal terms of a rigid rotor and harmonic oscillator, with Grimme's free-rotor entropy for soft modes, at 1 mol/L. Each state is the lowest arrangement that was found for it, with no symmetry number or entropy of conformers, so values are for one bond. Changes of conformer and of hydrogen bonds, the moves of protons away from an intermediate's centre or within the reactants' and products' complexes, and a metal's uptake of water are all taken to be fast.", "barriers_and_rates": "The barrier is the largest rise in free energy along the path, from the separate reactants, their complex, or any intermediate that is reached before that rise's top. B3LYP-D4, with estimated thermal terms, judges which minima off the path are so reached. But where such a minimum seemed deep enough to raise the barrier, and its way in lay within about 30 kJ/mol of that top, ωB97M-V at 25 °C settles it for all methods. Every method's barrier is along the path that is lowest by ωB97M-V, which needn't be its own lowest. Rates are Eyring's, with no tunnelling or recrossing. The continuum is that of pure water at 25 °C at every temperature, which is a rough stand-in for a hot or concentrated bath, and its own entropy is counted in the energy. Bringing molecules together costs a gas's entropy here, so a barrier from the separate reactants probably grows too fast with temperature, by roughly 15 kJ/mol in 100 K, and these rates give no reliable activation energy."}, "known_errors": "These calculations missed their check against measurements, in every method. On 31 measured rates of molecules in water, ωB97M-V's barriers are 13 kJ/mol (17%) off on average, which is over a hundredfold in rate. It orders 49 of 53 clearly different pairs of molecules' rates rightly, but its differences are about as far off as the measured ones are large. Against 19 etch rates of Si, Ge and their compounds, each taken as one site's barrier, it's 27 kJ/mol (30%) off, and orders only 16 of 21 clear pairs rightly, so it doesn't predict selectivities. Its 22 activation energies are 30 kJ/mol (51%) too low on average. No molecule tested an oxidation, fluoride's attack on Si, or any bond of Si or Ge but Si–O, and nothing tested HfO₂, ZrO₂, a low-k film or any III–V compound but AlN. For metals, ωB97M-V's barriers are 15 kJ/mol (29%) too low on average for eight exchanges on dissolved Al and Ga. Against nine etch rates of metals' oxides they are 44 (54%) too low, and order only 8 of 14 clear pairs rightly. The continuum alone hydrates a small ion too weakly, so with few waters the separate reactants lie too high, by tens of kJ/mol where there are none, and the levels above them are too low. The barrier can still be much higher, with so little water to carry a proton or hydrate the group that leaves. Water's own path also runs in such a bath, so a barrier above water's doesn't mean that this etchant slows the step. In our own tests, three new searches in place of the one, with an earlier and less thorough way of following them up, moved 102 barriers by 4 kJ/mol (6%) on average, 13 of them by over 10, and by at most 26. Converging and vibrating the structures again in a triple-zeta basis on every atom moved 21 smaller cases' barriers by 1.2 kJ/mol (1.4%) on average, and by at most 4. The forces leave out the grid's response. Adding it, on a finer grid, moved 34 structures' free energies by 0.3 kJ/mol on average (0.4% of a typical barrier), and by at most 3.", "separate_reactants": {"about": "The zero of every level is the cluster alone at 1 mol/L, and the etchant together with its waters at 1 mol/L, each in the continuum. Its metal has taken up no more water there, so the other levels include any that it then binds.", "cluster": {"centre": "Ta6", "centre's_charge": 2.02, "centre's_neighbours": [{"atoms": "Ta6–O5", "group": "O(Ta), which leaves", "length_ang": 1.925, "bond_order": 0.86, "charge": -0.82, "hydrogen_bonds_accepted": 0}, {"atoms": "Ta6–O7", "group": "O", "length_ang": 1.758, "bond_order": 1.72, "charge": -0.82, "hydrogen_bonds_accepted": 0, "angle_from_the_leaving_atom": 108}, {"atoms": "Ta6–O8", "group": "OH", "length_ang": 1.923, "bond_order": 0.92, "charge": -0.82, "hydrogen_bonds_accepted": 0, "angle_from_the_leaving_atom": 110}, {"atoms": "Ta6–O9", "group": "OH", "length_ang": 1.923, "bond_order": 0.91, "charge": -0.82, "hydrogen_bonds_accepted": 0, "angle_from_the_leaving_atom": 110}], "highest_filled_eV": -11.182, "lowest_empty_eV": 0.544}, "etchant_with_its_waters": {"molecules": "OH⁻", "highest_filled_eV": -9.125}}, "mechanism": "hydrolysis, in which the metal's uptake of water isn't counted as a step of its own", "lowest_path_found": [{"point": "the reactants' complex", "molecules": "Ta₂H₅O₈⁻", "free_energy_at_25_C_kJ_per_mol": {"ωB97M-V": -124.5, "PBE0-D3(BJ)": -120.5, "r²SCAN-D4": -129.7, "LC-ωPBE-D3(BJ)": -122.0, "ωB97M-V in C-PCM": -175.3}, "energy_without_thermal_terms_by_ωB97M-V_kJ_per_mol": -167.1, "centre": "Ta6", "centre's_charge": 1.93, "centre's_neighbours": [{"atoms": "Ta6–O5", "group": "O(Ta), which leaves", "length_ang": 2.049, "bond_order": 0.6, "charge": -0.85, "hydrogen_bonds_accepted": 0}, {"atoms": "Ta6–O7", "group": "OH", "length_ang": 1.976, "bond_order": 0.8, "charge": -0.86, "hydrogen_bonds_accepted": 0, "angle_from_the_leaving_atom": 160}, {"atoms": "Ta6–O8", "group": "O", "length_ang": 1.781, "bond_order": 1.61, "charge": -0.88, "hydrogen_bonds_accepted": 0, "angle_from_the_leaving_atom": 100}, {"atoms": "Ta6–O9", "group": "OH", "length_ang": 1.99, "bond_order": 0.75, "charge": -0.91, "hydrogen_bonds_accepted": 0, "angle_from_the_leaving_atom": 86}, {"atoms": "Ta6–O10", "group": "OH", "length_ang": 2.005, "bond_order": 0.71, "charge": -0.91, "hydrogen_bonds_accepted": 0, "angle_from_the_leaving_atom": 84}], "imaginary_modes_counted_as_real_per_cm": ["24i"]}, {"point": "saddle 1", "what": "Between the two ends of its descents, Ta6–O5 breaks.", "unstable_mode_per_cm": "61i", "that_mode_mostly_changes": ["O5–Ta6"], "free_energy_at_25_C_kJ_per_mol": {"ωB97M-V": -56.2, "PBE0-D3(BJ)": -59.0, "r²SCAN-D4": -68.8, "LC-ωPBE-D3(BJ)": -50.2, "ωB97M-V in C-PCM": -98.6}, "energy_without_thermal_terms_by_ωB97M-V_kJ_per_mol": -109.6, "note": "By ωB97M-V, with the thermal terms, it lies under a neighbouring minimum, and so is no barrier from that side.", "centre": "Ta6", "centre's_charge": 1.96, "centre's_neighbours": [{"atoms": "Ta6–O5", "group": "O(Ta), which leaves", "length_ang": 2.968, "bond_order": 0.07, "charge": -0.88, "hydrogen_bonds_accepted": 1}, {"atoms": "Ta6–O7", "group": "O", "length_ang": 1.768, "bond_order": 1.7, "charge": -0.81, "hydrogen_bonds_accepted": 0, "angle_from_the_leaving_atom": 168}, {"atoms": "Ta6–O8", "group": "OH", "length_ang": 1.93, "bond_order": 0.9, "charge": -0.84, "hydrogen_bonds_accepted": 0, "angle_from_the_leaving_atom": 81}, {"atoms": "Ta6–O9", "group": "OH", "length_ang": 1.92, "bond_order": 0.93, "charge": -0.84, "hydrogen_bonds_accepted": 0, "angle_from_the_leaving_atom": 81}, {"atoms": "Ta6–O10", "group": "OH", "length_ang": 1.948, "bond_order": 0.85, "charge": -0.86, "hydrogen_bonds_accepted": 0, "angle_from_the_leaving_atom": 64}]}, {"point": "the products' complex", "molecules": "TaH₂O₄⁻ + TaH₃O₄", "free_energy_at_25_C_kJ_per_mol": {"ωB97M-V": -56.0, "PBE0-D3(BJ)": -65.8, "r²SCAN-D4": -72.2, "LC-ωPBE-D3(BJ)": -53.3, "ωB97M-V in C-PCM": -83.5}, "energy_without_thermal_terms_by_ωB97M-V_kJ_per_mol": -105.3, "centre": "Ta6", "centre's_charge": 1.99, "centre's_neighbours": [{"atoms": "Ta6–O5", "group": "OH(Ta), which leaves", "length_ang": 3.822, "bond_order": 0, "charge": -0.88, "hydrogen_bonds_accepted": 0}, {"atoms": "Ta6–O7", "group": "O", "length_ang": 1.768, "bond_order": 1.7, "charge": -0.82, "hydrogen_bonds_accepted": 0}, {"atoms": "Ta6–O8", "group": "OH", "length_ang": 1.915, "bond_order": 0.95, "charge": -0.85, "hydrogen_bonds_accepted": 0}, {"atoms": "Ta6–O9", "group": "OH", "length_ang": 1.914, "bond_order": 0.95, "charge": -0.85, "hydrogen_bonds_accepted": 0}, {"atoms": "Ta6–O10", "group": "OH", "length_ang": 1.943, "bond_order": 0.83, "charge": -0.82, "hydrogen_bonds_accepted": 1}]}], "barrier": {"at_25_C_kJ_per_mol": {"ωB97M-V": 68.5, "PBE0-D3(BJ)": 61.5, "r²SCAN-D4": 60.9, "LC-ωPBE-D3(BJ)": 71.8, "ωB97M-V in C-PCM": 91.8}, "range_over_the_methods_kJ_per_mol": 30.9, "that_range_as_percent_of_ωB97M-V's_barrier": 45, "by_ωB97M-V_it_runs": "from the reactants' complex to the products' complex", "its_parts_by_ωB97M-V_kJ_per_mol": {"energy_in_a_vacuum": 45.5, "the_continuum": 16.3, "zero_point_energy": 3.2, "thermal_enthalpy": -3.6, "minus_T_times_entropy": 7.1}, "the_same_rise_by_the_structures'_B3LYP-D4_kJ_per_mol": 43.7}, "rates": [{"celsius": 25, "barrier_by_ωB97M-V_kJ_per_mol": 68.5, "log10_of_the_rate_per_second_with_1_mol_per_L_of_etchant": {"ωB97M-V": 0.8, "PBE0-D3(BJ)": 2.0, "r²SCAN-D4": 2.1, "LC-ωPBE-D3(BJ)": 0.2, "ωB97M-V in C-PCM": -3.3}}, {"celsius": 80, "barrier_by_ωB97M-V_kJ_per_mol": 70.1, "log10_of_the_rate_per_second_with_1_mol_per_L_of_etchant": {"ωB97M-V": 2.5, "PBE0-D3(BJ)": 3.5, "r²SCAN-D4": 3.6, "LC-ωPBE-D3(BJ)": 2.0, "ωB97M-V in C-PCM": -0.9}}], "net_reaction": {"about": "That bond's reaction with the neutral reagent, between separate molecules in the continuum with no explicit water, each at 1 mol/L but for water, which is pure. Against eight measured equilibria, ωB97M-V's net reactions are 28 kJ/mol (109%) too favourable for the four in which HF replaces a borate's OH, and 6 (47%) off on average for the rest.", "smiles": "O + [O]=[Ta]([OH])([OH])[O][Ta](=[O])([OH])[OH] >> [O]=[Ta]([OH])([OH])[OH] + [O]=[Ta]([OH])([OH])[OH]", "free_energy_at_25_C_kJ_per_mol": {"ωB97M-V": 5.1, "PBE0-D3(BJ)": 6.6, "r²SCAN-D4": 5.2, "LC-ωPBE-D3(BJ)": 6.6, "CCSD(T)": 13.6, "ωB97M-V in C-PCM": 5.5}, "energy_without_thermal_terms_by_ωB97M-V_kJ_per_mol": 28.0}, "starts_in_the_search": 11858, "doubts": ["Some of these results are doubtful; see the notes after them."], "series": ["MO(OH)₂–OMO(OH)₂, in which what changes is the element M", "TaO(OH)₂–OTaO(OH)₂ with each etchant"], "structures_ang": {"the separate cluster": ["O -0.142 1.440 -2.378", "Ta -0.532 1.682 -0.681", "O -2.404 2.093 -0.513", "O 0.510 3.146 0.005", "O -0.118 0.062 0.274", "Ta 0.558 -1.716 0.570", "O 1.246 -2.305 -0.937", "O -0.866 -2.887 1.118", "O 1.922 -1.690 1.924", "H -3.028 2.115 -1.255", "H 1.171 3.635 -0.509", "H -1.169 -3.655 0.610", "H 2.852 -1.922 1.772"], "the reactants' complex": ["O 1.679 -1.845 0.228", "Ta 0.233 -1.757 -0.796", "O 0.729 -1.649 -2.665", "O -0.916 -3.285 -0.484", "O -0.635 -0.181 -0.272", "Ta -0.570 1.462 0.951", "O -0.026 3.223 1.664", "O -1.894 1.074 2.077", "O 1.138 0.698 1.628", "O -1.281 2.416 -0.664", "H 1.644 -1.609 -2.983", "H -0.742 -3.965 0.185", "H 0.713 3.711 1.271", "H 1.453 -0.159 1.281", "H -1.527 1.867 -1.421"], "saddle 1": ["O -0.224 0.933 2.049", "Ta -0.281 -0.784 1.478", "O -1.933 -1.063 0.433", "O -0.009 -1.979 3.005", "O 1.004 -0.933 0.224", "Ta 0.536 1.218 -1.767", "O 0.570 2.367 -3.110", "O -1.129 0.260 -1.952", "O 0.567 2.287 -0.172", "O 2.135 0.139 -2.042", "H -2.771 -0.691 0.749", "H 0.479 -2.813 2.920", "H -1.471 -0.277 -1.197", "H 0.330 1.858 0.703", "H 2.198 -0.524 -1.323"], "the products' complex": ["O -0.372 0.521 -2.011", "Ta -1.077 1.404 -0.593", "O -2.157 2.946 -1.127", "O -2.123 0.223 0.309", "O 0.391 1.918 0.577", "Ta 0.954 -1.863 0.553", "O 1.737 -3.400 0.940", "O -0.869 -1.963 1.129", "O 1.018 -1.633 -1.347", "O 1.831 -0.361 1.421", "H -2.000 3.393 -1.973", "H 0.981 1.225 0.947", "H -1.425 -1.162 0.859", "H 0.506 -0.829 -1.683", "H 2.606 -0.418 2.000"]}, "notes_on_the_results": {"doubts": ["The highest point of the climb is the products' complex, and no saddle, so the barrier is only a rough one."]}, "run_times": ["search by a learned potential (OrbMol-v2) plus a model of solvation, 4 runs (13 to 15 atoms): 181 to 705 s each on 16 vCPUs (AMD EPYC, Intel Xeon).", "convergence of saddles, with the descents to their ends, by B3LYP-D4 in C-PCM water, in PySCF (15 atoms): 636 s on 8 vCPUs (Intel Xeon).", "relaxation of the lowest candidates by B3LYP-D4 in C-PCM water, in PySCF, 3 runs (13 to 15 atoms): 278 to 449 s each on 8 vCPUs (AMD EPYC, Intel Xeon).", "vibrations by B3LYP-D4 in C-PCM water, in PySCF, 4 runs (13 to 15 atoms): 232 to 395 s each on 16 vCPUs (AMD EPYC).", "def2-TZVPD single points in PySCF, in four functionals in SMD water, and in ωB97M-V also in C-PCM and a vacuum, 7 runs (2 to 15 atoms): 11 to 683 s each on 4 vCPUs (AMD EPYC, Intel Xeon).", "search by a learned potential (OrbMol-v2) plus a model of solvation, 3 runs (2 to 8 atoms): 10 to 170 s each on 4 vCPUs (AMD EPYC).", "relaxation of the lowest candidates by B3LYP-D4 in C-PCM water, in PySCF, 3 runs (2 to 8 atoms): 13 to 63 s each on 4 vCPUs (AMD EPYC).", "vibrations by B3LYP-D4 in C-PCM water, in PySCF, 3 runs (2 to 8 atoms): 4 to 147 s each on 4 vCPUs (AMD EPYC)."]}